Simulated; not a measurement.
{"formula": "La2Ni4As3P", "space_group": "P-4m2", "property": "relaxed structure and formation energy", "method": {"name": "r²SCAN", "program": "dft", "known_error": "On compounds other than oxides and halides in our tests, it missed measured formation enthalpies by 0.06 eV per atom and volumes by 1.6% on average. Its competing phases and elements may have used any of our builds. Put on one zero, their energies agreed within 0.13 meV per atom in nine of ten, but about one magnetic run in fifty ended in another state."}, "notes": ["A learned potential took the relaxation's first steps, and DFT finished it. No distortion of lower symmetry was looked for, except any that an order of spins or orbitals brings, so the crystal may be unstable against one.", "The hull is built from a list of measured and predicted phases of these elements, in the same method. Most of those were relaxed by a learned potential and then loosely by DFT, which in a few left the potential's cell as it was.", "In our tests the cohesive energies of 22 transition metals missed by 0.4 eV per atom on average, and a compound carries its elements' errors in proportion.", "The states at the Fermi level are averaged over about 0.1 eV.", "A label such as Ni1 counts that element's sites, in the structure's order.", "Our list of phases has no other structure of this formula, so none was compared."], "structure": {"cell": {"a": 4.214, "c": 9.377}, "sites": [["La", "2g", 0, 0.5, 0.2516], ["Ni", "1a", 0, 0, 0], ["Ni", "1b", 0.5, 0.5, 0], ["Ni", "2g", 0, 0.5, 0.6078], ["As", "1c", 0.5, 0.5, 0.5], ["As", "2g", 0, 0.5, 0.8708], ["P", "1d", 0, 0, 0.5]], "relaxed_in": "r²SCAN", "before_relaxation": {"source": "a calculated one from the Alexandria database", "space_group": "P-4m2", "cell": {"a": 4.224, "c": 9.459}, "sites": [["La", "2g", 0, 0.5, 0.2521], ["Ni", "1a", 0, 0, 0], ["Ni", "1b", 0.5, 0.5, 0], ["Ni", "2g", 0, 0.5, 0.61], ["As", "1c", 0.5, 0.5, 0.5], ["As", "2g", 0, 0.5, 0.8696], ["P", "1d", 0, 0, 0.5]]}}, "values": {"formation_energy_eV_per_atom": -0.957, "energy_above_hull_meV_per_atom": 31, "cohesive_energy_eV_per_atom": 4.8, "band_gap_eV": 0.0, "states_at_fermi_level_per_eV_per_atom": 0.4, "unenhanced_sommerfeld_coefficient_mJ_per_K2_per_mol_of_atoms": 0.94, "density_g_per_cm3": 7.66, "volume_Å3_per_atom": 16.65, "magnetic_order": "none", "dimensions_of_bonding": 3, "is_polar": false, "nearest_neighbours_Å": {"Ni–As": 2.34, "Ni–P": 2.34, "La–As": 3.14}, "neighbours": {"La": "6 As (2 at 3.14 and 4 at 3.19 Å), 2 P at 3.14 Å and 9 Ni (4 at 3.16, 4 at 3.26 and 1 at 3.34 Å) [1 more As at 3.57 Å]", "Ni1 and Ni2": "4 As at 2.43 Å, 4 Ni at 2.98 Å and 4 La at 3.16 Å [NiAs₄ tetrahedron, angles 104 to 120°]", "Ni3": "3 As (2 at 2.34 and 1 at 2.47 Å), 2 P at 2.34 Å and 5 La (4 at 3.26 and 1 at 3.34 Å) [distorted NiAs₃P₂ square pyramid]", "As1": "4 Ni at 2.34 Å and 4 La at 3.14 Å", "As2": "5 Ni (4 at 2.43 and 1 at 2.47 Å) and 4 La at 3.19 Å", "P": "4 Ni at 2.34 Å and 4 La at 3.14 Å"}, "lowest_mixture_of_other_formulas": [{"formula": "LaNi2As2", "space_group": "P4/nmm", "share_of_atoms": 0.5, "formation_energy_eV_per_atom": -0.926, "structure_is_from": "the Materials Project"}, {"formula": "Ni2P", "space_group": "Fm-3m", "share_of_atoms": 0.3, "formation_energy_eV_per_atom": -0.524, "structure_is_from": "Alexandria"}, {"formula": "LaAs", "space_group": "Fm-3m", "share_of_atoms": 0.2, "formation_energy_eV_per_atom": -1.838, "structure_is_from": "the Materials Project"}], "energy_above_that_mixture_meV_per_atom": 31}, "notes_on_the_results": {"notes": ["Through its 6 As and 2 P, La shares faces with 4 La and 5 Ni, edges with 4 La and 4 Ni, and corners with 4 La and 12 Ni. Through their 4 As, Ni1 and Ni2 each share edges with 4 La and 4 Ni, and corners with 8 La and 8 Ni (Ni–As–Ni 120°). Through its 3 As and 2 P, Ni3 shares faces with 5 La, edges with 4 Ni, and corners with 4 La and 8 Ni (Ni–As/P–Ni 120 to 129°).", "The formation energy is relative to double hcp La, ferromagnetic fcc Ni, black As (not its usual form) and black P (measured enthalpies usually start from red P or else from white P, which lies higher).", "The Ni₂P in the mixture lies 33 meV per atom below a measured form, which is in space group P-62m (COD 1537576).", "No lower state came from starting with parallel or opposed spins."]}, "run_times": {"relaxation_and_ground_state": ["The learned potential PET-OMat, first guess at the structure, which DFT may not use (10 atoms): 10 s on 4 vCPUs (AMD EPYC).", "r²SCAN single point, 10 runs: from 10 s (10 atoms, 216 k-points, light settings) to 43 s (20 atoms, 98 k-points, spin-polarised, light settings) on 4 vCPUs (AMD EPYC), summing to 3.0 min.", "r²SCAN single point, 2 runs (20 atoms, spin-polarised, light settings): 33 s (108 k-points) and 34 s (128 k-points) on 16 vCPUs (AMD EPYC).", "r²SCAN relaxation, 2 runs (10 atoms): 13 s (256 k-points, 5 steps) and 17 s (576 k-points, 4 steps) on 16 vCPUs (AMD EPYC).", "r²SCAN single point with band energies (10 atoms, 294 k-points, bands at 144 k-points): 14 s on 16 vCPUs (AMD EPYC).", "Together these used 42 vCPU-minutes."]}}